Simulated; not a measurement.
{"formula": "SrO", "space_group": "Fm-3m", "property": "relaxed structure and ground state", "method": {"name": "optB86b-vdW", "program": "VASP 6.6.1", "in_general": "The crystal is relaxed with density functional theory in VASP, a plane-wave PAW code, using optB86b-vdW, a nonlocal van der Waals functional, with spin. DFT starts from a learned potential's guess (PET-MAD or PET-OMat) where that lies near the starting structure, and from the starting structure too where the guess goes far. A few collinear magnetic orders are tried wherever a moment survives, and the relaxation keeps the starting symmetry unless such an order lowers it. All this is at 0 K, for perfectly ordered crystals, without zero-point energy, spin–orbit coupling or a Hubbard U. VASP gives the energies, forces and stresses, and our own optimiser moves the atoms and the cell, with the stress corrected for the finite cutoff."}, "values": {"volume_Å3_per_atom": 17.12, "density_g_per_cm3": 5.03, "formation_energy_eV_per_atom": -2.963, "band_gap_eV": 3.31, "least_direct_gap_eV": 3.39, "magnetic_order": "none"}, "structure": {"cell": {"a": 5.154}, "sites": [["Sr", "4a", 0, 0, 0], ["O", "4b", 0.5, 0.5, 0.5]], "relaxed_in": "optB86b-vdW", "starting_structure": "a measured one from the Crystallography Open Database", "before_relaxation": {"space_group": "Fm-3m", "cell": {"a": 5.143}, "sites": [["Sr", "4a", 0, 0, 0], ["O", "4b", 0.5, 0.5, 0.5]]}}, "measured": ["Measured at 298 K: a = 5.161 Å (Verbraeken et al., Journal of Materials Chemistry, 2009; COD 7200689). The relaxed volume is 0.4% smaller.", "The calculation began from the structure of COD 7102430 (Hayward, Chemical Communications, 2004, doi:10.1039/b312792c)."], "notes_on_the_results": {"notes": ["Relaxed SrO: space group Fm-3m, 2 atoms in the primitive cell, 17.12 Å³ per atom, 5.03 g/cm³", "Neighbours: Sr has 6 O at 2.58 Å [SrO₆ octahedron]. O has 6 Sr at 2.58 Å. The shortest Sr–Sr distance is 3.64 Å.", "Formation energy: −2.963 eV per atom, from fcc Sr (space group Fm-3m) and O₂ molecules.", "Magnetism: no moments survive from a start with parallel spins.", "Band gap (optB86b-vdW): 3.31 eV, indirect, from Γ to X. The least direct gap is 3.39 eV, at X."]}, "run_times": {"this_calculation": ["VASP, optB86b-vdW single point, 2 runs (2 atoms): 10 s (5×5×5 k-mesh, spin-polarised, light settings) and 15 s (8×8×8 k-mesh) on 16 vCPUs (AMD EPYC).", "The learned potential PET-OMat, finite-difference Hessian to precondition DFT's relaxation (2 atoms): 12 s on 4 vCPUs (AMD EPYC).", "VASP, optB86b-vdW relaxation (2 atoms, 5×5×5 k-mesh, 2 steps): 17 s on 16 vCPUs (Intel Xeon).", "VASP, optB86b-vdW single point with band energies (2 atoms, 7×7×7 k-mesh, bands at 91 k-points): 18 s on 16 vCPUs (AMD EPYC).", "Together these used 17 vCPU-minutes."]}}